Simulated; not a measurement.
{"formula": "Ba2ScPuO6", "space_group": "P-1", "property": "effective masses", "method": {"name": "r²SCAN without spin–orbit coupling or phonons, as the bare bands' conductivity masses, averaged over each edge's carriers at 300 K", "program": "The DFT code and BoltzTraP2 26.3.1"}, "notes": ["A carrier's mass is the harmonic mean over directions.", "The distance to the next band is the least at one k-point, among the states within 0.1 eV of the edge.", "The moments are held in their order, which a real crystal may have lost at 300 K. Another order, even of nearly the same energy, can halve or double a heavy mass.", "Values are capped at 50 mₑ. A heavier mass is only rough, and the interpolation's noise can make it far too light.", "In reality an actinide's 5f bands are much changed by spin–orbit coupling and by correlation, which are left out, so the figures for any edge that is made of them are only a rough guide.", "The remaining notes are on the crystal's structure and ground state.", "A partly filled 5f shell has several states in r²SCAN, and a calculation can end in one that is up to 0.1 eV per atom above the lowest, with another gap and another ranking of the magnetic orders. An order of the 5f electrons can distort a crystal far more here than it really does: in our tests it strained a cubic one by 3.5%.", "r²SCAN puts the filled 5f levels of plutonium too high and the empty ones too low, so the real gap may be much wider than r²SCAN's, as it was by 1.5 to 2 eV in our tests of three dioxides.", "r²SCAN can choose the wrong magnetic order, or give one to a crystal that really has none."], "caution": "Some of these results are doubtful; see the notes after them.", "structure": {"cell": {"a": 5.976, "b": 5.979, "c": 5.98, "alpha": 60.05, "beta": 60.14, "gamma": 60.25}, "sites": [["Ba", "2i", 0.2491, 0.2506, 0.2498], ["Sc", "1a", 0, 0, 0], ["Pu", "1h", 0.5, 0.5, 0.5], ["O", "2i", 0.2221, 0.7379, 0.2755], ["O", "2i", 0.2398, 0.7291, 0.7735], ["O", "2i", 0.2838, 0.2143, 0.7558]], "relaxed_in": "r²SCAN", "starting_structure": "a calculated one from the Open Quantum Materials Database"}, "values": {"electron_mass_mₑ": "over 50", "electron_masses_by_direction_mₑ": {"at 2° from c": "over 50", "at 19° from the normal to the ac plane": "over 50", "normal to the bc plane": "over 50"}, "electron_density_of_states_mass_mₑ": 30, "effective_density_of_conduction_states_at_300_K_per_cm3": 4.1e+21, "distance_to_the_next_conduction_band_of_its_spin_eV": 0.4, "hole_mass_mₑ": 3.8, "hole_masses_by_direction_mₑ": {"at 17° from c": 2.5, "at 13° from [01−1]": 2.7, "normal to the bc plane": "over 50"}, "hole_density_of_states_mass_mₑ": 5.1, "effective_density_of_valence_states_at_300_K_per_cm3": 2.9e+20, "distance_to_the_next_valence_band_of_its_spin_eV": 0.09}, "ground_state": {"method": "r²SCAN", "program": "dft", "energy_above_hull_meV_per_atom": 0, "magnetic_order": "antiferromagnetic"}, "notes_on_the_results": {"notes": ["Electrons: 160 mₑ at 2° from c, 550 at 19° from the normal to the ac plane and 1900 normal to the bc plane, with a harmonic mean of 350. Their density-of-states mass, with all bands and valleys, is 29.9 mₑ. At the edge's own wavevector, the next band of its spin lies 0.41 eV higher. Among the states within 0.1 eV of the edge, that vertical distance falls to about 0.40 eV.", "Holes: 2.45 mₑ at 17° from c, 2.74 at 13° from [01−1] and 91 normal to the bc plane, with a harmonic mean of 3.83. Their density-of-states mass, with all bands and valleys, is 5.06 mₑ. At the edge's own wavevector, the next band of its spin lies 0.26 eV lower. Among the states within 0.1 eV of the edge, that vertical distance falls to about 0.09 eV.", "The gap of these bands, 1.23 eV, is well under HSE06's, 2.94, so their edges may be other states than the real ones, or have other shapes.", "The magnetic cell is twice as large as the crystal's primitive cell. That folds the bands, so the next band can be the same one, brought from another wavevector.", "The remaining notes are on the crystal's structure and ground state.", "The crystal's relaxation began in space group I4/m with 10 atoms in the primitive cell, and didn't keep that symmetry.", "The ground state's moments on plutonium are the spins alone, without the orbital moments that spin–orbit coupling brings. The real moments on plutonium, and their order, may be quite different, or they may vanish."], "on_the_method": {"known_error": "We have no test on magnets or on bands as narrow as its electrons' and holes', whose masses depend strongly on the functional, and whose real carriers often hop as small polarons."}}, "run_times": {"this_property": ["r²SCAN single point with band energies, 4 runs (20 atoms, 140 k-points, spin-polarised): from 2.3 min (bands at 320 k-points) to 5.0 min (bands at 294 k-points) on 16 vCPUs, summing to 13 min.", "BoltzTraP2, band interpolation and Boltzmann transport (20 atoms, 10 bands, 365 irreducible k-points): 6 s on 4 vCPUs (AMD EPYC).", "Together these used 3.5 vCPU-hours."]}}